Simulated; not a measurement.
{"formula": "C30H34P2S2", "space_group": "P1", "property": "spin–orbit splittings at the band edges", "method": {"name": "r²SCAN with spin–orbit coupling", "program": "dft", "known_error": "In our tests on 11 semiconductors with no atom heavier than tellurium, r²SCAN's split-off energies were typically 5% under the measured ones (in Carrier and Wei, arXiv:cond-mat/0403409), while its gaps are usually too narrow, and its spin splittings have had only one test against measurement (Sakano et al., arXiv:1205.3005)."}, "notes": ["The bands, and so the gap, were made self-consistent with spin–orbit coupling, with no atom moved.", "Coordinates of k are in the reciprocal axes of the conventional cell.", "The remaining notes are on the crystal's structure and ground state.", "In a crystal of molecules, the gap in r²SCAN+rVV10 was typically 35 to 45% narrower than by G₀W₀ in our tests."], "structure": {"cell": {"a": 7.33, "b": 8.339, "c": 11.232, "alpha": 79.09, "beta": 83.89, "gamma": 80.97}, "sites": [["C", "1a", 0, 0, 0], ["C", "1a", 0.0012, 0.1651, 0.9697], ["C", "1a", 0.0526, 0.8473, 0.827], ["C", "1a", 0.0882, 0.4206, 0.0334], ["C", "1a", 0.0968, 0.2382, 0.0513], ["C", "1a", 0.1818, 0.1266, 0.1411], ["C", "1a", 0.2825, 0.1664, 0.2324], ["C", "1a", 0.3769, 0.2573, 0.4265], ["C", "1a", 0.3962, 0.4593, 0.5572], ["C", "1a", 0.3997, 0.2941, 0.5459], ["C", "1a", 0.4151, 0.2683, 0.2111], ["C", "1a", 0.4228, 0.5007, 0.6674], ["C", "1a", 0.4251, 0.1717, 0.6497], ["C", "1a", 0.4509, 0.3782, 0.7689], ["C", "1a", 0.4502, 0.214, 0.7601], ["C", "1a", 0.466, 0.3211, 0.3195], ["C", "1a", 0.5107, 0.3191, 0.0893], ["C", "1a", 0.6069, 0.4351, 0.3066], ["C", "1a", 0.6952, 0.7658, 0.8653], ["C", "1a", 0.7565, 0.8543, 0.9429], ["C", "1a", 0.812, 0.7184, 0.7683], ["C", "1a", 0.8379, 0.0074, 0.3055], ["C", "1a", 0.8614, 0.0513, 0.4289], ["C", "1a", 0.8988, 0.7097, 0.2694], ["C", "1a", 0.9206, 0.2713, 0.8604], ["C", "1a", 0.9353, 0.8972, 0.9242], ["C", "1a", 0.961, 0.23, 0.5583], ["C", "1a", 0.9911, 0.7589, 0.7496], ["C", "1a", 0.9832, 0.8653, 0.2707], ["C", "1a", 0.9905, 0.1786, 0.4332], ["H", "1a", 0.0299, 0.3241, 0.7981], ["H", "1a", 0.0343, 0.3325, 0.5626], ["H", "1a", 0.0826, 0.7245, 0.6734], ["H", "1a", 0.0876, 0.8337, 0.3377], ["H", "1a", 0.1457, 0.4604, 0.1064], ["H", "1a", 0.1643, 0.4683, 0.948], ["H", "1a", 0.1914, 0.8808, 0.8117], ["H", "1a", 0.3698, 0.5556, 0.479], ["H", "1a", 0.4203, 0.6293, 0.6736], ["H", "1a", 0.4284, 0.0436, 0.6422], ["H", "1a", 0.4708, 0.2527, 0.0237], ["H", "1a", 0.4734, 0.4115, 0.8542], ["H", "1a", 0.4719, 0.1174, 0.839], ["H", "1a", 0.4792, 0.452, 0.0565], ["H", "1a", 0.5444, 0.5621, 0.2743], ["H", "1a", 0.5546, 0.7364, 0.8811], ["H", "1a", 0.6609, 0.2905, 0.0936], ["H", "1a", 0.6635, 0.4319, 0.3929], ["H", "1a", 0.6627, 0.892, 0.0172], ["H", "1a", 0.7201, 0.4056, 0.2392], ["H", "1a", 0.7009, 0.9693, 0.3099], ["H", "1a", 0.7255, 0.1027, 0.466], ["H", "1a", 0.7636, 0.6507, 0.7071], ["H", "1a", 0.7972, 0.731, 0.2016], ["H", "1a", 0.8131, 0.2668, 0.5797], ["H", "1a", 0.8243, 0.3759, 0.8853], ["H", "1a", 0.8268, 0.6733, 0.3585], ["H", "1a", 0.8367, 0.1181, 0.2352], ["H", "1a", 0.8478, 0.2022, 0.8124], ["H", "1a", 0.9044, 0.9389, 0.4934], ["H", "1a", 0.9585, 0.287, 0.3625], ["H", "1a", 0.9452, 0.4817, 0.0257], ["H", "1a", 1.0052, 0.6081, 0.2513], ["H", "1a", 1.0078, 0.1265, 0.6287], ["P", "1a", 0.13, 0.9238, 0.132], ["P", "1a", 0.2383, 0.11, 0.3967], ["S", "1a", 0.3309, 0.8828, 0.4704], ["S", "1a", 0.3398, 0.7549, 0.1057]], "relaxed_in": "r²SCAN+rVV10", "starting_structure": "a measured one from the Crystallography Open Database"}, "values": {"r²SCAN_gap_without_the_coupling_eV": 2.02, "r²SCAN_gap_with_the_coupling_eV": 2.02, "valence_top_at": "zone-boundary point k = (0.5, 0, 0.5)", "conduction_bottom_at": "near k = (−0.01, 0.27, 0.49)", "valence_spin_splitting_meV": 0, "valence_spin_splitting_coefficient_α_eV_Å": "under 0.05", "conduction_spin_splitting_meV": 0, "conduction_spin_splitting_coefficient_α_eV_Å": "under 0.05"}, "ground_state": {"method": "r²SCAN+rVV10", "program": "dft", "energy_above_hull_meV_per_atom": 122, "magnetic_order": "none"}, "notes_on_the_results": {"notes": ["Without the coupling, neither edge is a threefold level that lies clear of the other bands, so no split-off energy is given.", "Spins at the valence edge: the band's two branches lie within 1 meV of each other. Near the zone-boundary point k = (0.5, 0, 0.5) they have no splitting that is linear in k, or one with a coefficient under 0.05 eV Å. The fit gives about 0.011, which is too small to be resolved here.", "Spins at the conduction edge: the band's two branches lie within 1 meV of each other. Near the zone-boundary point k = (0, 0.5, 0.5) they have no splitting that is linear in k, or one with a coefficient under 0.05 eV Å."]}, "run_times": {"this_property": ["r²SCAN single point, 2 runs (68 atoms): 19 s (18 k-points) and 42 s (72 k-points) on 16 vCPUs.", "r²SCAN single point with band energies, 2 runs (68 atoms, 18 k-points): 53 s (bands at 52 k-points) and 90 s (bands at 96 k-points) on 16 vCPUs (Intel Xeon).", "r²SCAN+SOC single point with band energies (68 atoms, 18 k-points, with a search for the band edges over many further k-points): 3.6 min on 16 vCPUs (Intel Xeon).", "Together these used 1.9 vCPU-hours."]}}